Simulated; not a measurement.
{"formula": "Mo2NCl7", "space_group": "P-1", "property": "relaxed structure and formation energy", "method": {"name": "r²SCAN+U+rVV10 (U = 2.7 eV on Mo)", "program": "dft", "known_error": "On oxides and halides with a U in our tests, it missed measured formation enthalpies by 0.03 eV per atom and volumes by 2% on average. Its competing phases and elements may have used any of our builds. Put on one zero, their energies agreed within 0.13 meV per atom in nine of ten, but about one magnetic run in fifty ended in another state."}, "notes": ["The hull is built from a list of measured and predicted phases of these elements, in the same method. Most of those were relaxed by a learned potential and then loosely by DFT, which in a few left the potential's cell as it was.", "The energies of the metals with a U, and of O₂, F₂ and Cl₂, each have a shift that is fitted to measured formation enthalpies.", "A label such as Mo1 counts that element's sites, in the structure's order.", "The formation energy is relative to Mo's fitted energy, N₂ molecules and Cl₂'s fitted energy.", "Our list of phases has no other structure of this formula, so none was compared.", "r²SCAN+U+rVV10 can choose the wrong magnetic order, or give one to a crystal that really has none."], "caution": "Some of these results are doubtful; see the notes after them.", "values": {"formation_energy_eV_per_atom": -0.826, "energy_above_hull_meV_per_atom": 229, "band_gap_eV": 1.1, "gap_is_direct": false, "least_direct_gap_eV": 1.11, "density_g_per_cm3": 2.93, "volume_Å3_per_atom": 25.72, "magnetic_order": "ferromagnetic", "kind_of_order_is_decided_in_this_method": true, "net_moment_μB_per_formula_unit": 2.0, "dimensions_of_bonding": 1, "is_polar": false, "nearest_neighbours_Å": {"Mo–N": 1.71, "Mo–Cl": 2.26}, "neighbours": {"Mo1 and Mo2": "1 N at 1.94 to 1.95 Å and 5 Cl at 2.26 to 2.55 Å [MoNCl₅ octahedron, uneven bonds, angles 77 to 101°]", "Mo3 and Mo4": "1 N at 1.71 Å and 5 Cl at 2.26 to 2.72 Å [MoNCl₅ octahedron, uneven bonds, angles 74 to 100°]", "N1 and N2": "2 Mo (1 at 1.71 and 1 at 1.94 to 1.95 Å) (178 to 179° apart)", "Cl1, Cl3, Cl4, Cl6, Cl9, Cl11, Cl12 and Cl13": "1 Mo at 2.26 to 2.27 Å", "Cl2, Cl5, Cl7 and Cl10": "2 Mo at 2.47 to 2.55 Å (84 to 89° apart)", "Cl8 and Cl14": "2 Mo (1 at 2.42 and 1 at 2.72 Å) (88° apart)"}, "shortest_distances_of_other_pairs_Å": {"Mo–Mo": 3.39}, "lowest_mixture_of_other_formulas": [{"formula": "MoCl3", "space_group": "C2/m", "share_of_atoms": 0.6, "formation_energy_eV_per_atom": -1.308, "structure_is_from": "the Materials Project"}, {"formula": "MoCl5", "space_group": "P-1", "share_of_atoms": 0.3, "formation_energy_eV_per_atom": -0.9, "structure_is_from": "the Materials Project"}, {"formula": "N2", "share_of_atoms": 0.1}], "energy_above_that_mixture_meV_per_atom": 229}, "measured": ["Measured at an unlisted temperature: a = 9.057 Å, b = 9.754 Å, c = 12.834 Å, α = 103.13°, β = 109.83° and γ = 98.58° (Dinh et al., Zeitschrift für anorganische und allgemeine Chemie 628, 1255, 2002; COD 1536430). The relaxed volume is 2.2% larger. In the measured cell, the relaxed fractional coordinates put the farthest atom 0.51 Å from its measured place. One Mo atom's nearest N in the measured crystal lies at 2.01 Å, and in the relaxed one those two lie 1.94 Å apart. Either the calculation or the measurement may be at fault, since published coordinates are often much less sure than the cell.", "Measured: volume 25.16 Å³/atom (diffraction)."], "structure": {"cell": {"a": 9.055, "b": 10.03, "c": 12.803, "alpha": 101.59, "beta": 110.77, "gamma": 99.58}, "sites": [["Mo", "2i", 0.0287, 0.4249, 0.2313], ["Mo", "2i", 0.1318, 0.9265, 0.8323], ["Mo", "2i", 0.3562, 0.0702, 0.6745], ["Mo", "2i", 0.4494, 0.5687, 0.2699], ["N", "2i", 0.2535, 0.0044, 0.7502], ["N", "2i", 0.2514, 0.5027, 0.2506], ["Cl", "2i", 0.0331, 0.9247, 0.1924], ["Cl", "2i", 0.0213, 0.2232, 0.0811], ["Cl", "2i", 0.0567, 0.5736, 0.4001], ["Cl", "2i", 0.0844, 0.4589, 0.8981], ["Cl", "2i", 0.0958, 0.2493, 0.347], ["Cl", "2i", 0.1758, 0.956, 0.4907], ["Cl", "2i", 0.2528, 0.7251, 0.8103], ["Cl", "2i", 0.2481, 0.2748, 0.6845], ["Cl", "2i", 0.327, 1.0434, 1.0118], ["Cl", "2i", 0.4047, 0.7493, 0.1562], ["Cl", "2i", 0.422, 0.5461, 0.6055], ["Cl", "2i", 0.4487, 0.4335, 0.1047], ["Cl", "2i", 0.4641, 0.0652, 0.3106], ["Cl", "2i", 0.4823, 0.7729, 0.4213]], "relaxed_in": "r²SCAN+U+rVV10 (U = 2.7 eV on Mo)", "before_relaxation": {"source": "a measured one from the Crystallography Open Database", "space_group": "P-1", "cell": {"a": 9.057, "b": 9.754, "c": 12.834, "alpha": 103.13, "beta": 109.83, "gamma": 98.58}, "sites": [["Mo", "2i", 0.0291, 0.3991, 0.2335], ["Mo", "2i", 0.1129, 0.9071, 0.8195], ["Mo", "2i", 0.3565, 0.0738, 0.6769], ["Mo", "2i", 0.4474, 0.5647, 0.2661], ["N", "2i", 0.249, 0.0029, 0.7484], ["N", "2i", 0.2495, 0.493, 0.2452], ["Cl", "2i", 0.0155, 0.9114, 0.1902], ["Cl", "2i", 0.0692, 0.2055, 0.1023], ["Cl", "2i", 0.0756, 0.5747, 0.3965], ["Cl", "2i", 0.0979, 0.5043, 0.9034], ["Cl", "2i", 0.1149, 0.2448, 0.3603], ["Cl", "2i", 0.1791, 0.9561, 0.4944], ["Cl", "2i", 0.2321, 0.7129, 0.7666], ["Cl", "2i", 0.2495, 0.2835, 0.6907], ["Cl", "2i", 0.3087, 0.998, 0.9978], ["Cl", "2i", 0.4094, 0.7444, 0.1538], ["Cl", "2i", 0.4308, 0.5494, 0.6081], ["Cl", "2i", 0.4452, 0.4168, 0.102], ["Cl", "2i", 0.4669, 0.0677, 0.3063], ["Cl", "2i", 0.4745, 0.7742, 0.416]]}}, "notes_on_the_results": {"notes": ["DFT reaches this structure both by itself and after a learned potential has taken the relaxation's first steps. No distortion of lower symmetry was looked for, except any that an order of spins or orbitals brings, so the crystal may be unstable against one.", "The crystal's relaxation moved far from the starting structure.", "Through its 1 N and 5 Cl, each Mo shares a face with 1 Mo, and a corner with 1 Mo (Mo–N–Mo 178 to 179°).", "The strongest bonds, judged by their lengths, form chains, and the shortest contact between those is Cl–Cl at 3.31 Å.", "Occupations of the d shells' natural orbitals, out of 1 for each spin, with U = 2.7 eV on Mo: Mo1, majority 0.92, 0.91, 0.45, 0.41, 0.38 and minority 0.39, 0.37, 0.24, 0.18 × 2; Mo2, majority 0.92, 0.91, 0.45, 0.41, 0.38 and minority 0.39, 0.37, 0.24, 0.18 × 2; Mo3, majority 0.67, 0.66, 0.47, 0.45, 0.35 and minority 0.45, 0.42, 0.34 × 2, 0.28; Mo4, majority 0.67, 0.66, 0.47, 0.45, 0.35 and minority 0.45, 0.42, 0.34, 0.33, 0.28.", "The electrons with a U may settle in several states, and this is the lowest that a search found in this cell.", "The band gap is indirect, from the zone-boundary point k = (0.5, −0.5, 0) to Γ. Both edges of the gap belong to the majority spin. The least direct gap within one spin lies at Γ. Here k is in the reciprocal axes of the conventional cell.", "A U works against bonds between atoms of Mo or W, and favours moments in their place. In our tests the U stretched the Mo–Mo pairs of four halides 0.6 to 0.7 Å beyond their measured lengths, which r²SCAN alone missed by 0.2 to 0.3. It stretched two other crystals' by 0.2, and left several as they were. In this crystal, atoms of Mo or W have moments, and their polyhedra share edges or faces. Not all such neighbours really bond. But if these do, their moments, their couplings and the gap may be false, and a form with shorter bonds may be more stable.", "The gap in r²SCAN+U+rVV10 may be too narrow, but a U on Mo or W can also open a gap in a crystal that is really a metal."]}, "run_times": {"relaxation_and_ground_state": ["The learned potential PET-MAD, first guess at the structure, which DFT may not use (40 atoms): 17 s on 4 vCPUs (Intel Xeon).", "r²SCAN+U+rVV10 single point, 104 runs: from 10 s (40 atoms, 12 k-points, light settings) to 2.6 min (80 atoms, 6 k-points, spin-polarised, light settings) on 16 vCPUs (AMD EPYC), summing to 75 min.", "r²SCAN+U+rVV10 search for the lowest filling of the orbitals, 4 runs (40 atoms, 4 k-points, spin-polarised, light settings): 36 s to 23 min each on 16 vCPUs (AMD EPYC), summing to 35 min.", "r²SCAN+U+rVV10 relaxation, 21 runs (spin-polarised): from 30 s (40 atoms, 12 k-points, 2 steps) to 6.4 min (80 atoms, 8 k-points, 9 steps) on 16 vCPUs (AMD EPYC), summing to 46 min.", "r²SCAN+U+rVV10 relaxation (160 atoms, 16 k-points, spin-polarised, 6 steps): 5.8 min on 32 vCPUs (AMD EPYC).", "r²SCAN+U+rVV10 single point (40 atoms, 12 k-points, spin-polarised, light settings): 59 s on 16 vCPUs (AMD EPYC).", "r²SCAN+U+rVV10 single point with band energies, 2 runs (40 atoms, 48 k-points, spin-polarised): 88 s (bands at 29 k-points) and 3.4 min (bands at 78 k-points) on 16 vCPUs (AMD EPYC).", "Together these used 46 vCPU-hours."]}}